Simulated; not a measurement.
{"formula": "Co3CrS4", "space_group": "Cm", "property": "orbital make-up of the electronic states", "method": {"name": "r²SCAN, with Löwdin's projections of the states", "program": "our DFT code", "known_error": "In our tests on 61 crystals, our DFT code and VASP agreed within 0.05 eV on a centre and 1 point on a share nine times in ten, but another choice of orbitals often changes a share by 10 to 60% of itself, and typically moves a centre by 0.1 eV, or by 0.3 for an early metal's d and 0.7 for a metal's p."}, "notes": ["Our DFT code projects the states on free atoms' orbitals, made orthogonal by Löwdin's method, and our own script averages over energy, so counts and shares are approximate.", "A shell's centre is the mean energy of the middle 80% of its filled states, over all its element's atoms, and its marks are the means around their 10% and 90% points. Its count includes its share of the bonds, so a formally empty shell has one too.", "Energies are from the valence-band top, and states are counted down to −12 eV, or −17 for Cr 3d and S 3p. A shell may have gaps between its marks, so its centre is a mean and needn't be a level. Weight in a distant band can pull a mark far out, and the centre too.", "The shares of the highest filled and the lowest empty state are means over any states that are degenerate with them. Those within 0.3 eV can differ, since a flatter band nearby can outweigh that state.", "The rest of the states lies in shells that aren't named, such as most elements' outer s, or in no orbital, as between the atoms. Most metals' empty p shells aren't projected on, so their neighbours' counts and shares take in part of that weight.", "The remaining notes are on the crystal's structure and ground state.", "r²SCAN's large moments can open a gap in a chalcogenide or pnictide of Fe, Co or Ni that is really a metal, as FeSe is, though a real gap may also be over twice as wide.", "r²SCAN can choose the wrong magnetic order, or give one to a crystal that really has none."], "values": {"filled_shells": {"Co 3d": {"electrons_per_atom": 7.6, "centre_eV": -2.52, "lower_mark_eV": -5.1, "upper_mark_eV": -0.7}, "Cr 3d": {"electrons_per_atom": 5.2, "centre_eV": -2.77, "lower_mark_eV": -6.7, "upper_mark_eV": -0.6}, "S 3p": {"electrons_per_atom": 4.6, "centre_eV": -4.43, "lower_mark_eV": -6.1, "upper_mark_eV": -1.6}}, "shares_within_0.3_eV_of_the_valence_band_top_percent": {"Co 3d": 62, "Cr 3d": 22, "S 3p": 13, "the rest": 4}, "shares_within_0.3_eV_of_the_conduction_band_bottom_percent": {"Co 3d": 66, "S 3p": 15, "Cr 3d": 14, "the rest": 5}, "shares_of_the_highest_filled_state_percent": {"Co 3d": 66, "Cr 3d": 18, "S 3p": 11, "the rest": 5}, "shares_of_the_lowest_empty_state_percent": {"Co 3d": 78, "S 3p": 14, "Cr 3d": 5, "the rest": 3}}, "structure": {"cell": {"a": 7.319, "b": 7.462, "c": 5.323, "beta": 90.78}, "sites": [["Co", "2a", 0, 0, 0], ["Co", "4b", 0.2469, 0.2471, 0.5063], ["Cr", "2a", 0.9945, 0, 0.499], ["S", "2a", 0.2426, 0, 0.7489], ["S", "2a", 0.7521, 0, 0.7435], ["S", "4b", 0.4944, 0.2557, 0.2617]], "relaxed_in": "r²SCAN", "starting_structure": "a calculated one from the Alexandria database"}, "ground_state": {"method": "r²SCAN", "program": "our DFT code", "energy_above_hull_meV_per_atom": null, "magnetic_order": "antiferromagnetic"}, "notes_on_the_results": {"notes": ["The remaining notes are on the crystal's structure and ground state.", "The crystal's structure is within 0.1 Å of space group R3m.", "The crystal's relaxation began in space group P-43m with 8 atoms in the primitive cell, and didn't keep that symmetry.", "The d electrons can settle in several states here, and a plain start needn't reach the lowest. So after a first relaxation and search of the magnetic orders, our DFT code searched for it, on coarse settings and with no symmetry imposed. The r²SCAN structure and order were then found again, starting from that search's orbitals. A lower state may still exist, as in a larger cell. The crystal isn't compared with competing phases, since their orbitals weren't searched in that way."]}, "run_times": {"this_property": ["Our DFT code, r²SCAN single point with density of states (16 atoms, 108 k-points, 726-point k-mesh for the density of states, spin-polarised): 5.2 min on 16 vCPUs (Intel Xeon)."]}}